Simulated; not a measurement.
{"formula": "C12H13N3O6", "space_group": "P2_1", "property": "refractive index and optical absorption", "method": {"name": "r²SCAN+rVV10 by independent particles, moved to HSE06's gap, without excitons, local fields, phonons or spin–orbit coupling", "program": "dft", "known_error": "In our tests on three crystals of molecules or rare-gas atoms the refractive index was 6 to 9% too high, partly because their relaxed cells are denser than the measured ones."}, "notes": ["Local fields, which are strong in a molecule or a molecular ion, would lower the index most along its bonds, and can halve the birefringence, though they hardly changed a carbonate's.", "The onsets rest on HSE06's gap, which is too narrow in such crystals, and leave out excitons, which lower a real edge and so take back much of that error, or reverse it. In our two tests, that gap lay 0.3 and 0.4 eV above the measured edge of absorption.", "Coordinates of k are in the reciprocal axes of the conventional cell.", "The remaining notes are on the crystal's structure and ground state.", "In a crystal of molecules, the gap in r²SCAN+rVV10 was typically 35 to 45% narrower than by G₀W₀ in our tests."], "structure": {"cell": {"a": 5.747, "b": 9.865, "c": 10.803, "beta": 103.01}, "sites": [["C", "2a", 0.0408, 0, 0.0207], ["C", "2a", 0.0406, 0.7427, 0.6681], ["C", "2a", 0.0816, 0.6562, 0.1953], ["C", "2a", 0.1465, 0.1744, 0.8858], ["C", "2a", 0.1789, 0.4817, 0.0653], ["C", "2a", 0.1747, 0.931, 0.5349], ["C", "2a", 0.2011, 0.0957, 0.9969], ["C", "2a", 0.2555, 0.2766, 0.8262], ["C", "2a", 0.2316, 0.797, 0.6053], ["C", "2a", 0.2457, 0.5599, 0.1739], ["C", "2a", 0.295, 0.772, 0.397], ["C", "2a", 0.3233, 0.9215, 0.4335], ["H", "2a", -0.0136, 0.9334, 0.4852], ["H", "2a", 0.0245, 0.8118, 0.7454], ["H", "2a", 0.0857, 0.9417, 0.1076], ["H", "2a", 0.0958, 0.6437, 0.71], ["H", "2a", 0.1883, 0.1217, 0.5644], ["H", "2a", 0.2541, 0.3132, 0.4454], ["H", "2a", 0.2591, 0.9878, 0.3525], ["H", "2a", 0.3015, 0.4058, 0.0452], ["H", "2a", 0.4303, 0.321, 0.8557], ["H", "2a", 0.4178, 0.5464, 0.2394], ["H", "2a", 0.4009, 0.8054, 0.6763], ["H", "2a", 0.3928, 0.541, 0.524], ["H", "2a", 0.4535, 0.7315, 0.3702], ["O", "2a", 0.1819, 0.2247, 0.4194], ["O", "2a", 0.2327, 0.0416, 0.6181], ["O", "2a", 0.2614, 0.7021, 0.5076], ["O", "2a", 0.4325, 0.4459, 0.5129], ["O", "2a", 0.4668, 0.0483, 0.1864], ["O", "2a", 0.4491, 0.7119, 0.9302], ["N", "2a", 0.1083, 0.3197, 0.7214], ["N", "2a", 0.096, 0.7484, 0.2911], ["N", "2a", 0.4207, 0.1194, 0.0904]], "relaxed_in": "r²SCAN+rVV10", "starting_structure": "a measured one from the Crystallography Open Database"}, "values": {"refractive_index_at_long_wavelengths": 1.78, "electronic_permittivity": 3.17, "refractive_index_at_589_nm": 1.86, "refractive_index_at_589_nm_by_polarisation": {"at 38° from a": 1.73, "along b": 1.78, "at 51° from c": 2.04}, "birefringence_at_long_wavelengths": 0.215, "birefringence_at_589_nm": 0.305, "abbe_number": 10, "onset_of_direct_absorption_at_1_per_μm_eV": 3.18, "onset_above_band_gap_eV": 0.07, "onset_of_direct_absorption_at_10_per_μm_eV": 3.2, "direct_absorption_at_589_nm_per_μm": 0, "efficiency_of_an_ideal_solar_cell_0.5_μm_thick_by_direct_absorption_percent": 2.8}, "ground_state": {"method": "r²SCAN+rVV10", "program": "dft", "energy_above_hull_meV_per_atom": 354, "magnetic_order": "none"}, "notes_on_the_results": {"notes": ["Every transition is moved up by 0.87 eV, which makes the least direct gap 3.18 eV, as in HSE06. The band gap in HSE06 is 3.11 eV, and without phonons nothing is absorbed between the two.", "The transition across r²SCAN+rVV10's least direct gap, at a point near k = (0.07, 0, −0.02), is weak: its Kane energy 2|p|²/m is 0.28 eV, as a mean over polarisations. The first transition at that point whose mean Kane energy is 1 eV or more lies 2.88 eV higher. But absorption is strong just above that gap, so the transition across the least direct gap doesn't describe the edge.", "The polarisations' onsets lie close together: their spread, from where one reaches 1 per μm to where all do, is 0.06 eV.", "Up to 10 eV, the mean ε₂, smoothed by 0.1 eV, has 6 peaks, of which the lowest in energy and the most prominent are 2.7 at 3.3 eV, 2.9 at 5.3 eV, 3.7 at 6.1 eV and 1.8 at 6.9 eV.", "Sunlight (AM1.5G) offers 1.3 mA/cm² above the band gap of 3.11 eV, of which a film 500 nm thick on a mirror, with no reflection at its front, absorbs 1.1 by direct transitions. With only the radiative loss of a perfect absorber with that gap, a film's efficiency would be 2.8%.", "The remaining notes are on the crystal's structure and ground state.", "Its volume ends 7% smaller than in the measured structure from which it began. The calculation leaves out thermal and zero-point expansion."]}, "run_times": {"this_property": ["HSE06 single point with band energies (68 atoms, 16 k-points, bands at 5 k-points): 39 s on 32 vCPUs (Intel Xeon).", "r²SCAN+rVV10 single point with independent-particle optics (68 atoms, 36 k-points, 265 bands, k·p interpolation between the k-points): 2.4 min on 16 vCPUs (Intel Xeon).", "r²SCAN+rVV10 single point with independent-particle optics (68 atoms, 36 k-points, 1 k-point for the optics, 86 empty bands): 97 s on 16 vCPUs (Intel Xeon).", "Together these used 86 vCPU-minutes."]}}